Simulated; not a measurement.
{"formula": "Hf4InSnB2", "space_group": "P-6m2", "property": "relaxed structure and formation energy", "method": {"name": "r²SCAN", "program": "dft", "known_error": "On alloys and other crystals with few anions or none in our tests, it missed measured formation enthalpies by 0.05 eV per atom and volumes by 1.5% on average. Its competing phases and elements may have used any of our builds. Put on one zero, their energies agreed within 0.13 meV per atom in nine of ten, but about one magnetic run in fifty ended in another state."}, "notes": ["A learned potential took the relaxation's first steps, and DFT finished it. No distortion of lower symmetry was looked for, except any that an order of spins or orbitals brings, so the crystal may be unstable against one.", "The values with spin–orbit coupling rest on a further run, with no atom moved. All the others leave it out.", "The hull is built from a list of measured and predicted phases of these elements, in the same method. Most of those were relaxed by a learned potential and then loosely by DFT, which in a few left the potential's cell as it was.", "In our tests the cohesive energies of 22 transition metals missed by 0.4 eV per atom on average, and a compound carries its elements' errors in proportion.", "The states at the Fermi level are averaged over about 0.1 eV.", "A label such as Hf1 counts that element's sites, in the structure's order.", "Our list of phases has no other structure of this formula, so none was compared.", "r²SCAN puts grey tin, the reference for Sn, about 0.1 eV per atom too far below white tin, the metal (against the real difference in Mehl et al., arXiv:2010.07168). So a metal's formation energy can be about 0.1 eV too high for each Sn atom, as our fit to measured intermetallics also finds, with a wide scatter. That changes its energy above the hull only where elemental Sn is a competing phase."], "values": {"formation_energy_eV_per_atom": -0.575, "energy_above_hull_meV_per_atom": 69, "cohesive_energy_eV_per_atom": 6.01, "band_gap_eV": 0.0, "states_at_fermi_level_per_eV_per_atom": 0.39, "unenhanced_sommerfeld_coefficient_mJ_per_K2_per_mol_of_atoms": 0.91, "density_g_per_cm3": 10.69, "volume_Å3_per_atom": 18.81, "magnetic_order": "none", "formation_energy_with_spin_orbit_eV_per_atom": -0.577, "band_gap_with_spin_orbit_eV": 0.0, "states_at_fermi_level_with_spin_orbit_per_eV_per_atom": 0.39, "dimensions_of_bonding": 3, "is_polar": false, "nearest_neighbours_Å": {"Hf–B": 2.34, "Hf–Sn": 3.1, "Hf–In": 3.19}, "neighbours": {"Hf1": "3 B at 2.34 Å, 3 Sn at 3.10 Å and 9 Hf (3 at 3.20 and 6 at 3.42 Å)", "Hf2": "3 B at 2.34 Å, 3 In at 3.19 Å and 9 Hf (3 at 3.20 and 6 at 3.42 Å)", "In": "6 Hf at 3.19 Å and 6 In at 3.42 Å [anticuboctahedron]", "Sn": "6 Hf at 3.10 Å and 6 Sn at 3.42 Å [anticuboctahedron]", "B": "6 Hf at 2.34 Å [BHf₆ octahedron, angles 86 to 94°]"}, "lowest_mixture_of_other_formulas": [{"formula": "Hf2InB2", "space_group": "P-6m2", "share_of_atoms": 0.469, "formation_energy_eV_per_atom": -0.781, "structure_is_from": "our own calculations"}, {"formula": "Hf5Sn3B", "space_group": "P6_3/mcm", "share_of_atoms": 0.375, "formation_energy_eV_per_atom": -0.59, "structure_is_by_analogy": true}, {"formula": "Hf3In", "space_group": "I4/mmm", "share_of_atoms": 0.125, "formation_energy_eV_per_atom": -0.185, "structure_is_by_analogy": true}, {"formula": "HfB2", "space_group": "P6/mmm", "share_of_atoms": 0.031, "formation_energy_eV_per_atom": -1.07, "structure_is_from": "the Materials Project"}], "energy_above_that_mixture_meV_per_atom": 69}, "structure": {"cell": {"a": 3.423, "c": 14.832}, "sites": [["Hf", "2g", 0, 0, 0.3386], ["Hf", "2h", "1/3", "2/3", 0.1687], ["In", "1a", 0, 0, 0], ["Sn", "1d", "1/3", "2/3", 0.5], ["B", "2i", "2/3", "1/3", 0.2537]], "relaxed_in": "r²SCAN", "before_relaxation": {"source": "a calculated one from the Open Quantum Materials Database", "space_group": "P-6m2", "cell": {"a": 3.427, "c": 14.944}, "sites": [["Hf", "2g", 0, 0, 0.3372], ["Hf", "2h", "1/3", "2/3", 0.1679], ["In", "1a", 0, 0, 0], ["Sn", "1d", "1/3", "2/3", 0.5], ["B", "2i", "2/3", "1/3", 0.2526]]}}, "notes_on_the_results": {"notes": ["The formation energy is relative to hcp Hf, tetragonal In, grey Sn and α-rhombohedral B.", "No lower state came from starting with parallel spins."]}, "run_times": {"relaxation_and_ground_state": ["The learned potential PET-MAD, first guess at the structure, which DFT may not use (8 atoms): 11 s on 4 vCPUs (AMD EPYC).", "r²SCAN single point, 5 runs (8 atoms): from 11 s (300 k-points, light settings) to 31 s (900 k-points) on 4 vCPUs (AMD EPYC), summing to 1.7 min.", "r²SCAN relaxation (8 atoms, 363 k-points, 5 steps): 27 s on 4 vCPUs (AMD EPYC).", "r²SCAN single point with band energies (8 atoms, 432 k-points, bands at 144 k-points): 35 s on 4 vCPUs (AMD EPYC).", "r²SCAN single point with density of states (8 atoms, 162 k-points, 1,296-point k-mesh for the density of states): 30 s on 4 vCPUs (AMD EPYC).", "r²SCAN+SOC single point with density of states (8 atoms, 162 k-points, 1,296-point k-mesh for the density of states): 29 s on 16 vCPUs (AMD EPYC).", "Together these used 21 vCPU-minutes."]}}